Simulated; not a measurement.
{"material": "amorphous Ta₇₅Ba₁₃Ge₁₂ oxide", "nominal_atomic_percent": {"Ba": 4.01, "Ge": 3.7, "O": 69.18, "Ta": 23.11}, "how_its_cells_were_made": "The learned potential PET-MAD-S 1.6 cooled 6 melts of about 101 atoms (starting temperature 4200 to 4500 K) at 93 to 98 K/ps, with its pressure corrected to DFT's, to 45% of their starting temperature, and then to 300 K in a few ps. VASP, in r²SCAN+rVV10 without spin, then relaxed each glass's atoms and volume at 0 K. Springs kept the hot anions from pairing. So fast a quench leaves more disorder than a real glass has, and the composition may really crystallise or unmix.", "cell": "Number 5 of 6. One cell's values scatter about the glass's.", "atoms_in_the_cell": {"Ba": 4, "Ge": 4, "O": 67, "Ta": 22}, "structure": {"method": "A learned potential's quench, last relaxed in r²SCAN+rVV10 by our DFT code.", "cubic_cell_side_angstrom": 10.992, "positions_angstrom": {"Ba": [[0.78, 9.85, 10.46], [2.36, 6.14, 5.09], [7.42, 10.48, 4.78], [3.28, 2.28, 4.23]], "Ge": [[10.13, 3.85, 3.92], [3.85, 0.76, 8.11], [3.01, 2.49, 10.42], [6.34, 4.14, 2.52]], "O": [[7.26, 0.45, 2.33], [8.08, 0.41, 9.8], [3.68, 10.16, 7.43], [6.55, 7.88, 1.23], [3.54, 4.2, 0.18], [10.42, 7.71, 0.62], [10.05, 4.66, 10.75], [6.83, 5.96, 9.92], [0.49, 8.21, 5.53], [7.68, 9.8, 7.64], [3.05, 8.87, 4.94], [0.15, 5.8, 7.08], [10.42, 4.18, 2.25], [0.49, 3.58, 8.72], [3.95, 1.68, 0.68], [10.13, 10.2, 4.12], [1.02, 2.12, 6.02], [2.45, 4.2, 2.79], [4.41, 0.09, 3.11], [7.2, 2.11, 5.06], [8.97, 7.08, 8.13], [3.76, 6.48, 3.07], [1.46, 8.02, 7.78], [9.65, 3.32, 6.75], [5.36, 5.31, 1.56], [7.71, 3.82, 1.48], [1.1, 10.67, 6.47], [10.24, 9.4, 8.15], [6.57, 5.55, 3.6], [1.33, 2.61, 0.04], [2.26, 10.56, 1.4], [1.14, 8.69, 2.96], [6.76, 7.47, 6.64], [5.49, 2.67, 2.75], [3.95, 3.35, 9.13], [6.68, 1.62, 0.25], [10.48, 1.09, 9.16], [4.18, 6.68, 10.91], [2.61, 1.09, 9.3], [9.25, 10.04, 0.91], [8.76, 8.34, 2.89], [6.22, 3.7, 10.27], [4.66, 5.54, 8.16], [1.69, 0.22, 3.96], [10.24, 2.08, 4.0], [8.13, 8.51, 10.12], [8.59, 6.17, 1.03], [5.45, 10.32, 0.53], [2.43, 4.26, 6.93], [6.2, 3.18, 7.69], [9.77, 1.85, 0.77], [4.57, 4.34, 5.39], [7.93, 1.57, 7.67], [4.18, 8.59, 2.01], [7.12, 5.05, 6.41], [1.49, 6.03, 0.88], [8.55, 3.17, 9.66], [8.64, 4.48, 4.61], [10.72, 6.52, 3.12], [9.63, 0.43, 6.29], [5.63, 8.39, 9.25], [9.22, 7.36, 5.44], [0.46, 4.43, 4.91], [3.16, 9.21, 10.16], [3.95, 1.92, 6.79], [5.4, 0.81, 8.92], [6.34, 7.83, 4.19]], "Ta": [[9.25, 0.02, 8.08], [8.56, 8.19, 0.92], [3.1, 5.36, 1.62], [6.82, 1.99, 9.24], [7.52, 6.41, 5.23], [10.65, 2.77, 10.17], [2.24, 9.29, 6.56], [5.52, 7.16, 2.65], [7.98, 4.68, 10.79], [4.66, 8.67, 10.88], [4.92, 5.13, 9.95], [5.36, 0.88, 1.62], [0.52, 3.78, 6.81], [2.76, 9.83, 2.92], [0.12, 0.7, 4.99], [7.79, 3.19, 6.34], [10.55, 7.52, 7.18], [10.64, 5.86, 1.33], [4.33, 3.86, 7.11], [10.49, 8.33, 3.83], [8.36, 0.68, 0.76], [7.3, 8.13, 8.39]]}}, "density": {"method": "The volume that VASP's r²SCAN+rVV10 gave after the learned potential's quench.", "known_error": "It was 4% from the measured density (root mean square) in 45 oxide glasses and dense films.", "g_per_cm3": 7.37}, "thermal_conductivity": {"method": "Calculated by the harmonic theory of Allen and Feldman, in r²SCAN+rVV10 without spin, by our plane-wave PAW DFT code. That relaxed the cell's atoms again at its volume, to 0.003 eV/Å, and found its force constants by perturbation theory, at 500 eV and Γ. They were interpolated to 4×4×4 wavevectors, with the long-ranged forces of the Born charges. A mode's diffusivity sums its couplings to the others by the heat flux, and we gave that sum's delta function a Gaussian's standard deviation of 1.1 meV, which is four spacings of the lower half of the modes. The modes have Bose–Einstein statistics, and the structure is frozen at every temperature. Anharmonicity, the long free paths of sound waves, any electrons' heat and a film's interfaces are left out.", "known_error": "It usually reads low, and it failed its check on films. For about 55 bulk oxide glasses at room temperature, it gave a median 0.8 of the measured value, and 0.65 to 1.1 for eight in ten. About a quarter of those were measured as diffusivities, which we multiplied by our own heat capacities. For 19 oxide and nitride films the median was 0.8 too, but that range was 0.5 to 1.6, and it predicted the changes between one laboratory's films no better than assuming none. In–Zn and In–Ga–Zn oxides read 0.45 to 0.75, and no oxide of Hf or Zr could be checked. Other temperatures are nearly unchecked, and the cold values can be much lower still, as Si₃N₄'s was at 100 K.", "at_300_k_w_per_m_k": 0.661, "along_x_y_and_z_at_300_k_w_per_m_k": [0.649, 0.71, 0.626], "by_temperature_w_per_m_k": {"100 K": 0.355, "150 K": 0.47, "200 K": 0.554, "250 K": 0.616, "300 K": 0.661, "400 K": 0.721, "500 K": 0.756, "600 K": 0.778}}, "dielectric_response": {"method": "Perturbation theory in r²SCAN+rVV10 by our DFT code, on a shifted 2×2×2 mesh, with the ions' part from the harmonic modes at Γ. One soft mode can dominate that part in a cell.", "known_error": "These weren't themselves checked against measurements. In 356 oxide cells both constants were a median 2% above those of a method in VASP, whose static constant erred by about 25% against measured oxides. That one was 1.6 to 1.8 times too high for five of nine films with much La or Zr, and only 0.4 to 0.6 of the four highest measured constants, those of Nb₂O₅, SrTa₂O₆, LaLuO₃ and a bismuth borate.", "electronic_dielectric_constant": 4.14, "static_dielectric_constant": 19.0, "mean_born_charges_e": {"Ba": 2.92, "Ge": 3.9, "O": -2.38, "Ta": 6.01}}, "run_times": ["r²SCAN+rVV10 relaxation, perturbation theory with a field and Allen–Feldman sums in our DFT code (97 atoms): 568 s on 16 vCPUs (AMD EPYC)."]}